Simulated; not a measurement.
{"formula": "La3CoWO6S3", "space_group": "P6_3/m", "property": "infrared spectrum", "method": {"name": "r²SCAN, from the harmonic vibrations at Γ and the Born charges", "program": "dft", "known_error": "In our tests of r²SCAN on 200 measured infrared and Raman lines of 41 crystals, half of the frequencies were within 1.6% and nine in ten within 7%, soft ones worst, but no intensity was compared with a measurement."}, "notes": ["By symmetry, the optical modes are 7Ag + 5E1g + 8E2g, seen in Raman spectra alone; 6Au + 8E1u, seen in infrared spectra alone; and 6Bg + 8Bu + 6E2u, seen in neither.", "Only a few kinds of bond are examined in naming a mode's motion, so it may also stretch others.", "The lines are at their harmonic, transverse frequencies. Stability away from Γ wasn't calculated. Intensities are areas, averaged over directions and for a mole of the formula as it's written. A relative one has the largest as 100, and is null where symmetry forbids the line. Brackets give the direction of the field that is absorbed. Only the main shares of the kinetic energy are given.", "The values leave out spin–orbit coupling.", "The remaining notes are on the crystal's structure and ground state.", "The gap in r²SCAN is typically 20 to 30% too narrow, by our tests."], "caution": "Some of these results are doubtful; see the notes after them.", "values": {"infrared_active_lines": 14, "strongest_line_cm-1": 332, "its_intensity_km_per_mol": 2465, "total_intensity_km_per_mol": 12268, "highest_polar_longitudinal_frequency_cm-1": 635, "lines": [{"frequency_cm-1": 79, "symmetry": "Bg", "relative_intensity": null, "raman_active": false, "kinetic_energy": "La 49%, W 45%"}, {"frequency_cm-1": 85, "symmetry": "Au (∥ c)", "relative_intensity": 4, "raman_active": false, "kinetic_energy": "S 42%, Co 36%"}, {"frequency_cm-1": 86, "symmetry": "E2u", "relative_intensity": null, "raman_active": false, "kinetic_energy": "La 90%"}, {"frequency_cm-1": 98, "symmetry": "Ag", "relative_intensity": null, "raman_active": true, "kinetic_energy": "La 91%"}, {"frequency_cm-1": 99, "symmetry": "E2g", "relative_intensity": null, "raman_active": true, "kinetic_energy": "La 87%"}, {"frequency_cm-1": 100, "symmetry": "Bu", "relative_intensity": null, "raman_active": false, "kinetic_energy": "La 94%"}, {"frequency_cm-1": 110, "symmetry": "E1u (⊥ c)", "relative_intensity": 8, "raman_active": false, "kinetic_energy": "La 80%"}, {"frequency_cm-1": 113, "symmetry": "E2g", "relative_intensity": null, "raman_active": true, "kinetic_energy": "La 62%, W 31%"}, {"frequency_cm-1": 118, "symmetry": "E1g", "relative_intensity": null, "raman_active": true, "kinetic_energy": "La 97%"}, {"frequency_cm-1": 119, "symmetry": "E1u (⊥ c)", "relative_intensity": 23, "raman_active": false, "kinetic_energy": "S 39%, Co 34%, La 24%"}, {"frequency_cm-1": 136, "symmetry": "Au (∥ c)", "relative_intensity": 14, "raman_active": false, "kinetic_energy": "O 38%, La 35%, W 23%"}, {"frequency_cm-1": 136, "symmetry": "Bg", "relative_intensity": null, "raman_active": false, "kinetic_energy": "O 48%, La 35%, W 16%"}, {"frequency_cm-1": 151, "symmetry": "E1u (⊥ c)", "relative_intensity": 37, "raman_active": false, "kinetic_energy": "W 44%, La 36%, O 16%", "motion": "shifts WO₆ groups"}, {"frequency_cm-1": 156, "symmetry": "Bu", "relative_intensity": null, "raman_active": false, "kinetic_energy": "La 73%, O 19%"}, {"frequency_cm-1": 167, "symmetry": "E2g", "relative_intensity": null, "raman_active": true, "kinetic_energy": "La 45%, W 41%"}, {"frequency_cm-1": 174, "symmetry": "Ag", "relative_intensity": null, "raman_active": true, "kinetic_energy": "La 93%"}, {"frequency_cm-1": 199, "symmetry": "E2u", "relative_intensity": null, "raman_active": false, "kinetic_energy": "S 45%, Co 43%"}, {"frequency_cm-1": 203, "symmetry": "Bu", "relative_intensity": null, "raman_active": false, "kinetic_energy": "S 77%, Co 22%"}, {"frequency_cm-1": 203, "symmetry": "E1g", "relative_intensity": null, "raman_active": true, "kinetic_energy": "O 98%", "motion": "turns WO₆ groups"}, {"frequency_cm-1": 205, "symmetry": "Ag", "relative_intensity": null, "raman_active": true, "kinetic_energy": "S 83%"}, {"frequency_cm-1": 232, "symmetry": "E2u", "relative_intensity": null, "raman_active": false, "kinetic_energy": "O 77%", "motion": "turns WO₆ groups"}, {"frequency_cm-1": 232, "symmetry": "Au (∥ c)", "relative_intensity": 11, "raman_active": false, "kinetic_energy": "O 67%, W 19%", "motion": "bends WO₆ groups"}, {"frequency_cm-1": 242, "symmetry": "E1u (⊥ c)", "relative_intensity": 2, "raman_active": false, "kinetic_energy": "S 72%, Co 17%", "motion": "stretches Co–S"}, {"frequency_cm-1": 244, "symmetry": "Bu", "relative_intensity": null, "raman_active": false, "kinetic_energy": "S 55%, La 23%, O 22%"}, {"frequency_cm-1": 247, "symmetry": "E1g", "relative_intensity": null, "raman_active": true, "kinetic_energy": "S 96%"}, {"frequency_cm-1": 249, "symmetry": "Bg", "relative_intensity": null, "raman_active": false, "kinetic_energy": "O 70%", "motion": "bends WO₆ groups"}, {"frequency_cm-1": 256, "symmetry": "E2g", "relative_intensity": null, "raman_active": true, "kinetic_energy": "S 96%"}, {"frequency_cm-1": 266, "symmetry": "Bu", "relative_intensity": null, "raman_active": false, "kinetic_energy": "O 54%, S 37%"}, {"frequency_cm-1": 271, "symmetry": "Ag", "relative_intensity": null, "raman_active": true, "kinetic_energy": "O 95%", "motion": "turns WO₆ groups"}, {"frequency_cm-1": 279, "symmetry": "E2u", "relative_intensity": null, "raman_active": false, "kinetic_energy": "S 50%, Co 43%", "motion": "stretches Co–S"}, {"frequency_cm-1": 279, "symmetry": "E2g", "relative_intensity": null, "raman_active": true, "kinetic_energy": "S 95%", "motion": "stretches Co–S"}, {"frequency_cm-1": 286, "symmetry": "Au (∥ c)", "relative_intensity": 28, "raman_active": false, "kinetic_energy": "Co 51%, S 43%", "motion": "stretches Co–S"}, {"frequency_cm-1": 289, "symmetry": "E1u (⊥ c)", "relative_intensity": 34, "raman_active": false, "kinetic_energy": "S 58%, Co 37%", "motion": "stretches Co–S"}, {"frequency_cm-1": 321, "symmetry": "E2u", "relative_intensity": null, "raman_active": false, "kinetic_energy": "O 96%", "motion": "bends WO₆ groups"}, {"frequency_cm-1": 324, "symmetry": "Bg", "relative_intensity": null, "raman_active": false, "kinetic_energy": "S 92%"}, {"frequency_cm-1": 332, "symmetry": "Au (∥ c)", "relative_intensity": 100, "raman_active": false, "kinetic_energy": "O 75%, W 21%", "motion": "bends WO₆ groups"}, {"frequency_cm-1": 339, "symmetry": "Ag", "relative_intensity": null, "raman_active": true, "kinetic_energy": "S 97%", "motion": "stretches Co–S"}, {"frequency_cm-1": 348, "symmetry": "E1g", "relative_intensity": null, "raman_active": true, "kinetic_energy": "O 97%", "motion": "bends WO₆ groups"}, {"frequency_cm-1": 350, "symmetry": "Bg", "relative_intensity": null, "raman_active": false, "kinetic_energy": "O 72%, W 22%", "motion": "bends WO₆ groups"}, {"frequency_cm-1": 365, "symmetry": "Bu", "relative_intensity": null, "raman_active": false, "kinetic_energy": "Co 78%, S 22%", "motion": "stretches Co–S"}, {"frequency_cm-1": 380, "symmetry": "E1u (⊥ c)", "relative_intensity": 90, "raman_active": false, "kinetic_energy": "O 80%, W 17%", "motion": "bends WO₆ groups"}, {"frequency_cm-1": 427, "symmetry": "E2g", "relative_intensity": null, "raman_active": true, "kinetic_energy": "O 89%", "motion": "bends WO₆ groups"}, {"frequency_cm-1": 474, "symmetry": "E2g", "relative_intensity": null, "raman_active": true, "kinetic_energy": "O 98%", "motion": "bends WO₆ groups"}, {"frequency_cm-1": 498, "symmetry": "E1u (⊥ c)", "relative_intensity": 38, "raman_active": false, "kinetic_energy": "O 93%", "motion": "bends WO₆ groups"}, {"frequency_cm-1": 506, "symmetry": "E2u", "relative_intensity": null, "raman_active": false, "kinetic_energy": "O 99%", "motion": "stretches W–O antisymmetrically"}, {"frequency_cm-1": 546, "symmetry": "E1g", "relative_intensity": null, "raman_active": true, "kinetic_energy": "O 100%", "motion": "stretches W–O antisymmetrically"}, {"frequency_cm-1": 548, "symmetry": "Ag", "relative_intensity": null, "raman_active": true, "kinetic_energy": "O 100%", "motion": "bends WO₆ groups"}, {"frequency_cm-1": 576, "symmetry": "Au (∥ c)", "relative_intensity": 33, "raman_active": false, "kinetic_energy": "O 98%", "motion": "stretches W–O antisymmetrically"}, {"frequency_cm-1": 583, "symmetry": "Bu", "relative_intensity": null, "raman_active": false, "kinetic_energy": "O 99%", "motion": "bends WO₆ groups"}, {"frequency_cm-1": 585, "symmetry": "E1u (⊥ c)", "relative_intensity": 75, "raman_active": false, "kinetic_energy": "O 94%", "motion": "stretches W–O antisymmetrically"}, {"frequency_cm-1": 604, "symmetry": "Bg", "relative_intensity": null, "raman_active": false, "kinetic_energy": "O 97%", "motion": "stretches W–O antisymmetrically"}, {"frequency_cm-1": 631, "symmetry": "E2g", "relative_intensity": null, "raman_active": true, "kinetic_energy": "O 92%", "motion": "stretches W–O antisymmetrically"}, {"frequency_cm-1": 765, "symmetry": "Bu", "relative_intensity": null, "raman_active": false, "kinetic_energy": "O 100%", "motion": "stretches W–O symmetrically"}, {"frequency_cm-1": 770, "symmetry": "Ag", "relative_intensity": null, "raman_active": true, "kinetic_energy": "O 100%", "motion": "stretches W–O symmetrically"}]}, "structure": {"cell": {"a": 9.385, "c": 5.539}, "sites": [["La", "6h", 0.4055, 0.09, 0.25], ["Co", "2b", 0, 0, 0], ["W", "2c", "1/3", "2/3", 0.25], ["O", "12i", 0.1626, 0.5265, 0.0259], ["S", "6h", 0.0441, 0.8318, 0.25]], "relaxed_in": "r²SCAN", "starting_structure": "a calculated one from the Alexandria database"}, "ground_state": {"method": "r²SCAN", "program": "dft", "energy_above_hull_meV_per_atom": 0, "magnetic_order": "none"}, "notes_on_the_results": {"notes": ["The second strongest line, at 380 cm⁻¹, is 90% as strong as the strongest, so a small error could make them change places.", "The Born charges, as means over directions and each element's atoms, are 4.69 for La, 1.48 for Co, 6.63 for W, −2.75 for O and −1.89 for S. A line's dipole needn't follow from the mean Born charges, since their principal values run from 3.85 to 5.70 for La, from 1.20 to 2.06 for Co, from −3.75 to −1.84 for O and from −2.30 to −1.29 for S."]}, "run_times": {"this_property": ["r²SCAN DFPT Γ-point phonons, permittivity and Born charges with their ground state (28 atoms, 96 k-points, further k-points of its own for the field's response): 2.5 min on 16 vCPUs (AMD EPYC)."]}}